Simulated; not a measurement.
{"formula": "Mg2PtCu", "space_group": "I-4m2", "property": "plasma frequency and Fermi velocity", "method": {"name": "r²SCAN", "program": "The DFT code and BoltzTraP2 26.3.1", "known_error": "In our tests on 28 metals, its plasma frequencies missed the measured ones by 13% in the median and were mostly too high, most of all in the magnets Fe and FeSn, at 1.7 and 2.6 times the measured."}, "notes": ["BoltzTraP2 interpolated the bands from 301 irreducible k-points. The sums over the Fermi surface are at 300 K, without spin–orbit coupling. The plasma frequency is Drude's, unscreened. All electrons are taken to have one mean free path λ, which isn't calculated. Correlations that make electrons heavier are left out."], "structure": {"cell": {"a": 3.848, "c": 8.261}, "sites": [["Mg", "2a", 0, 0, 0], ["Mg", "2c", 0, 0.5, 0.25], ["Pt", "2b", 0, 0, 0.5], ["Cu", "2d", 0, 0.5, 0.75]], "relaxed_in": "r²SCAN", "starting_structure": "a calculated one from the Alexandria database"}, "values": {"plasma_frequency_eV": 7.22, "rms_fermi_velocity_1e5_m_per_s": 9.56, "resistivity_times_mean_free_path_1e-16_ohm_m2": 9.26, "lowest_plasma_frequency_eV": 6.97, "highest_plasma_frequency_eV": 7.69, "resistivity_times_mean_free_path_along_best_axis_1e-16_ohm_m2": 7.64, "resistivity_times_mean_free_path_along_worst_axis_1e-16_ohm_m2": 10.4}, "ground_state": {"method": "r²SCAN", "program": "dft", "energy_above_hull_meV_per_atom": 82, "magnetic_order": "none"}, "notes_on_the_results": {"notes": ["The plasma frequency is 6.97 eV in the ab plane and 7.69 along c, with a root mean square of 7.22. On their own k-mesh, these sums have 0.33 states per eV and atom at the Fermi level.", "The resistivity times λ is 10.4 × 10⁻¹⁶ Ω m² in the ab plane and 7.64 along c, with a harmonic mean of 9.26.", "The remaining notes are on the crystal's structure and ground state.", "Another structure of this formula, one built by analogy with a form of Mg₂PtAg, in space group Fm-3m, lies 53 meV per atom below the crystal."]}, "run_times": {"this_property": ["r²SCAN single point with band energies, 3 runs (4 atoms, 800 k-points): from 21 s (bands at 114 k-points) to 43 s (bands at 320 k-points) on 4 vCPUs (Intel Xeon), summing to 95 s.", "BoltzTraP2, band interpolation and Boltzmann transport, 2 runs (4 atoms, 3 bands): 8 s (301 irreducible k-points) and 10 s (114 irreducible k-points) on 4 vCPUs (AMD EPYC).", "Together these used 7.5 vCPU-minutes."]}}